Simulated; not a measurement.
{"series": "H₂ splitting across the bonds of amorphous La₂Si₂O₇", "what_changes": "the bond", "about": "These values are gathered from the members' own records, and the series may have further members that aren't given here. A pair of members is compared in the methods that have both. The methods disagree on it if two put it in opposite orders, each by more than any stated margin, and it's otherwise too close to tell if one is within that margin. Signs are counted likewise. A percentage is null where the mean size is within the margin. Agreement between methods doesn't show that they're right.", "quantities": [{"quantity": "the lowest top over the free gas, in eV", "methods_and_checks": ["Plane-wave PAW DFT in VASP 6.6.1, at Γ, in periodic amorphous cells with no surface, which a learned potential quenched or annealed and DFT relaxed. The learned potential PET-MAD searched the bonds, and r²SCAN+rVV10 repeated a few. The other methods are single points at its structures. A molecule H–Y splits across a bond M–X, to give M–Y and X–H. It reacts, with no second one to help it, and energies have no zero-point term. A top is a path's highest saddle, and its barrier counts from the lowest minimum found before it, inside the film. A lowest value is among the few bonds that DFT repeated, and a typical one is a mean over about three near the potential's median. Energies over the free gas include the strain of making room in a cell of fixed volume, which a surface would spare, and which can outweigh the bonds' own energies in a dense film or for a large molecule. At a metal, Y usually ends among several cations, of which M is only one and needn't be the nearest, so a film's different bonds can give much the same products. In a silicate X may have no second Si, so that the reaction there cuts no bridge between two Si. These reactions missed our thin check against measurements: the lowest energies of reaction were about 1.1 eV (530%) too low, the measured ones lay between our lowest and typical ones, and one of three orders was wrong. In small molecules all four functionals put such tops about 0.2 eV (15%) under CCSD(T)'s, so their agreement doesn't bound the error. A typical value is also unsure by about 0.2 eV (11 to 27%), from the choice of bonds. In films with a metal, a harder search moved values by up to 0.4 eV (about half their size), and a large molecule's typical ones by far more."], "members": [{"member": "La–O", "note": "M and X stay bonded.", "r²SCAN+rVV10": 0.34, "r²SCAN": 0.47, "rev-vdW-DF2": 0.42, "PBE0-D3(BJ)": 0.33}, {"member": "Si–O", "note": "M and X stay bonded.", "r²SCAN+rVV10": 1.2, "r²SCAN": 1.34, "rev-vdW-DF2": 1.3, "PBE0-D3(BJ)": 1.07}], "agreement": {"margin": 0.1, "all methods": {"on_each_member's_sign": {"agree": 2, "disagree": 0}, "on_each_pair's_order": {"agree": 1, "disagree": 0}}, "r²SCAN against r²SCAN+rVV10": {"on_each_member's_sign": {"agree": 2, "disagree": 0}, "on_each_pair's_order": {"agree": 1, "disagree": 0}, "mean_difference": 0.135, "mean_absolute_difference_as_percent_of_the_mean_size": 17.5, "mean_absolute_difference_in_changes_between_members_as_percent_of_their_mean_size": 1.2}, "rev-vdW-DF2 against r²SCAN+rVV10": {"on_each_member's_sign": {"agree": 2, "disagree": 0}, "on_each_pair's_order": {"agree": 1, "disagree": 0}, "mean_difference": 0.09, "mean_absolute_difference_as_percent_of_the_mean_size": 11.7, "mean_absolute_difference_in_changes_between_members_as_percent_of_their_mean_size": 2.3}, "PBE0-D3(BJ) against r²SCAN+rVV10": {"on_each_member's_sign": {"agree": 2, "disagree": 0}, "on_each_pair's_order": {"agree": 1, "disagree": 0}, "mean_difference": -0.07, "mean_absolute_difference_as_percent_of_the_mean_size": 9.1, "mean_absolute_difference_in_changes_between_members_as_percent_of_their_mean_size": 14.0}}}, {"quantity": "the barrier at the bond with the lowest top, in eV", "methods_and_checks": ["Plane-wave PAW DFT in VASP 6.6.1, at Γ, in periodic amorphous cells with no surface, which a learned potential quenched or annealed and DFT relaxed. The learned potential PET-MAD searched the bonds, and r²SCAN+rVV10 repeated a few. The other methods are single points at its structures. A molecule H–Y splits across a bond M–X, to give M–Y and X–H. It reacts, with no second one to help it, and energies have no zero-point term. A top is a path's highest saddle, and its barrier counts from the lowest minimum found before it, inside the film. A lowest value is among the few bonds that DFT repeated, and a typical one is a mean over about three near the potential's median. Energies over the free gas include the strain of making room in a cell of fixed volume, which a surface would spare, and which can outweigh the bonds' own energies in a dense film or for a large molecule. At a metal, Y usually ends among several cations, of which M is only one and needn't be the nearest, so a film's different bonds can give much the same products. In a silicate X may have no second Si, so that the reaction there cuts no bridge between two Si. These reactions missed our thin check against measurements: the lowest energies of reaction were about 1.1 eV (530%) too low, the measured ones lay between our lowest and typical ones, and one of three orders was wrong. In small molecules all four functionals put such tops about 0.2 eV (15%) under CCSD(T)'s, so their agreement doesn't bound the error. A typical value is also unsure by about 0.2 eV (11 to 27%), from the choice of bonds. In films with a metal, a harder search moved values by up to 0.4 eV (about half their size), and a large molecule's typical ones by far more."], "members": [{"member": "La–O", "note": "M and X stay bonded.", "r²SCAN+rVV10": 0.32, "r²SCAN": 0.34, "rev-vdW-DF2": 0.34, "PBE0-D3(BJ)": 0.35}, {"member": "Si–O", "note": "M and X stay bonded.", "r²SCAN+rVV10": 1.3, "r²SCAN": 1.31, "rev-vdW-DF2": 1.33, "PBE0-D3(BJ)": 1.17}], "agreement": {"margin": 0.1, "all methods": {"on_each_member's_sign": {"agree": 2, "disagree": 0}, "on_each_pair's_order": {"agree": 1, "disagree": 0}}, "r²SCAN against r²SCAN+rVV10": {"on_each_member's_sign": {"agree": 2, "disagree": 0}, "on_each_pair's_order": {"agree": 1, "disagree": 0}, "mean_difference": 0.015, "mean_absolute_difference_as_percent_of_the_mean_size": 1.9, "mean_absolute_difference_in_changes_between_members_as_percent_of_their_mean_size": 1.0}, "rev-vdW-DF2 against r²SCAN+rVV10": {"on_each_member's_sign": {"agree": 2, "disagree": 0}, "on_each_pair's_order": {"agree": 1, "disagree": 0}, "mean_difference": 0.025, "mean_absolute_difference_as_percent_of_the_mean_size": 3.1, "mean_absolute_difference_in_changes_between_members_as_percent_of_their_mean_size": 1.0}, "PBE0-D3(BJ) against r²SCAN+rVV10": {"on_each_member's_sign": {"agree": 2, "disagree": 0}, "on_each_pair's_order": {"agree": 1, "disagree": 0}, "mean_difference": -0.05, "mean_absolute_difference_as_percent_of_the_mean_size": 9.9, "mean_absolute_difference_in_changes_between_members_as_percent_of_their_mean_size": 16.3}}}, {"quantity": "the lowest energy of reaction, in eV", "methods_and_checks": ["Plane-wave PAW DFT in VASP 6.6.1, at Γ, in periodic amorphous cells with no surface, which a learned potential quenched or annealed and DFT relaxed. The learned potential PET-MAD searched the bonds, and r²SCAN+rVV10 repeated a few. The other methods are single points at its structures. A molecule H–Y splits across a bond M–X, to give M–Y and X–H. It reacts, with no second one to help it, and energies have no zero-point term. A top is a path's highest saddle, and its barrier counts from the lowest minimum found before it, inside the film. A lowest value is among the few bonds that DFT repeated, and a typical one is a mean over about three near the potential's median. Energies over the free gas include the strain of making room in a cell of fixed volume, which a surface would spare, and which can outweigh the bonds' own energies in a dense film or for a large molecule. At a metal, Y usually ends among several cations, of which M is only one and needn't be the nearest, so a film's different bonds can give much the same products. In a silicate X may have no second Si, so that the reaction there cuts no bridge between two Si. These reactions missed our thin check against measurements: the lowest energies of reaction were about 1.1 eV (530%) too low, the measured ones lay between our lowest and typical ones, and one of three orders was wrong. In small molecules all four functionals put such tops about 0.2 eV (15%) under CCSD(T)'s, so their agreement doesn't bound the error. A typical value is also unsure by about 0.2 eV (11 to 27%), from the choice of bonds. In films with a metal, a harder search moved values by up to 0.4 eV (about half their size), and a large molecule's typical ones by far more."], "members": [{"member": "La–O", "note": "M and X stay bonded.", "r²SCAN+rVV10": -0.24, "r²SCAN": -0.09, "rev-vdW-DF2": -0.13, "PBE0-D3(BJ)": -0.31}, {"member": "Si–O", "r²SCAN+rVV10": 0.36, "r²SCAN": 0.5, "rev-vdW-DF2": 0.38, "PBE0-D3(BJ)": 0.38}], "agreement": {"margin": 0.1, "all methods": {"on_each_member's_sign": {"agree": 1, "disagree": 0, "too_close_to_tell": 1}, "on_each_pair's_order": {"agree": 1, "disagree": 0}}, "r²SCAN against r²SCAN+rVV10": {"on_each_member's_sign": {"agree": 1, "disagree": 0, "too_close_to_tell": 1}, "on_each_pair's_order": {"agree": 1, "disagree": 0}, "mean_difference": 0.145, "mean_absolute_difference_as_percent_of_the_mean_size": 48.3, "mean_absolute_difference_in_changes_between_members_as_percent_of_their_mean_size": 1.7}, "rev-vdW-DF2 against r²SCAN+rVV10": {"on_each_member's_sign": {"agree": 2, "disagree": 0}, "on_each_pair's_order": {"agree": 1, "disagree": 0}, "mean_difference": 0.065, "mean_absolute_difference_as_percent_of_the_mean_size": 21.7, "mean_absolute_difference_in_changes_between_members_as_percent_of_their_mean_size": 15.0}, "PBE0-D3(BJ) against r²SCAN+rVV10": {"on_each_member's_sign": {"agree": 2, "disagree": 0}, "on_each_pair's_order": {"agree": 1, "disagree": 0}, "mean_difference": -0.025, "mean_absolute_difference_as_percent_of_the_mean_size": 15.0, "mean_absolute_difference_in_changes_between_members_as_percent_of_their_mean_size": 15.0}}}, {"quantity": "a typical top over the free gas, in eV", "methods_and_checks": ["Plane-wave PAW DFT in VASP 6.6.1, at Γ, in periodic amorphous cells with no surface, which a learned potential quenched or annealed and DFT relaxed. The learned potential PET-MAD searched the bonds, and r²SCAN+rVV10 repeated a few. The other methods are single points at its structures. A molecule H–Y splits across a bond M–X, to give M–Y and X–H. It reacts, with no second one to help it, and energies have no zero-point term. A top is a path's highest saddle, and its barrier counts from the lowest minimum found before it, inside the film. A lowest value is among the few bonds that DFT repeated, and a typical one is a mean over about three near the potential's median. Energies over the free gas include the strain of making room in a cell of fixed volume, which a surface would spare, and which can outweigh the bonds' own energies in a dense film or for a large molecule. At a metal, Y usually ends among several cations, of which M is only one and needn't be the nearest, so a film's different bonds can give much the same products. In a silicate X may have no second Si, so that the reaction there cuts no bridge between two Si. These reactions missed our thin check against measurements: the lowest energies of reaction were about 1.1 eV (530%) too low, the measured ones lay between our lowest and typical ones, and one of three orders was wrong. In small molecules all four functionals put such tops about 0.2 eV (15%) under CCSD(T)'s, so their agreement doesn't bound the error. A typical value is also unsure by about 0.2 eV (11 to 27%), from the choice of bonds. In films with a metal, a harder search moved values by up to 0.4 eV (about half their size), and a large molecule's typical ones by far more."], "members": [{"member": "La–O", "note": "It's over 3 bonds. The potential found a path of this reaction's own at only 11 of 24 random bonds. M and X stay bonded at 2 of them.", "r²SCAN+rVV10": 1.95, "r²SCAN": 2.08, "rev-vdW-DF2": 2.03, "PBE0-D3(BJ)": 1.83}, {"member": "Si–O", "note": "It's over 3 bonds. M and X stay bonded at 2 of them.", "r²SCAN+rVV10": 2.51, "r²SCAN": 2.64, "rev-vdW-DF2": 2.49, "PBE0-D3(BJ)": 2.41}], "agreement": {"margin": 0.1, "all methods": {"on_each_member's_sign": {"agree": 2, "disagree": 0}, "on_each_pair's_order": {"agree": 1, "disagree": 0}}, "r²SCAN against r²SCAN+rVV10": {"on_each_member's_sign": {"agree": 2, "disagree": 0}, "on_each_pair's_order": {"agree": 1, "disagree": 0}, "mean_difference": 0.13, "mean_absolute_difference_as_percent_of_the_mean_size": 5.8, "mean_absolute_difference_in_changes_between_members_as_percent_of_their_mean_size": 0.0}, "rev-vdW-DF2 against r²SCAN+rVV10": {"on_each_member's_sign": {"agree": 2, "disagree": 0}, "on_each_pair's_order": {"agree": 1, "disagree": 0}, "mean_difference": 0.03, "mean_absolute_difference_as_percent_of_the_mean_size": 2.2, "mean_absolute_difference_in_changes_between_members_as_percent_of_their_mean_size": 17.9}, "PBE0-D3(BJ) against r²SCAN+rVV10": {"on_each_member's_sign": {"agree": 2, "disagree": 0}, "on_each_pair's_order": {"agree": 1, "disagree": 0}, "mean_difference": -0.11, "mean_absolute_difference_as_percent_of_the_mean_size": 4.9, "mean_absolute_difference_in_changes_between_members_as_percent_of_their_mean_size": 3.6}}}, {"quantity": "a typical energy of reaction, in eV", "methods_and_checks": ["Plane-wave PAW DFT in VASP 6.6.1, at Γ, in periodic amorphous cells with no surface, which a learned potential quenched or annealed and DFT relaxed. The learned potential PET-MAD searched the bonds, and r²SCAN+rVV10 repeated a few. The other methods are single points at its structures. A molecule H–Y splits across a bond M–X, to give M–Y and X–H. It reacts, with no second one to help it, and energies have no zero-point term. A top is a path's highest saddle, and its barrier counts from the lowest minimum found before it, inside the film. A lowest value is among the few bonds that DFT repeated, and a typical one is a mean over about three near the potential's median. Energies over the free gas include the strain of making room in a cell of fixed volume, which a surface would spare, and which can outweigh the bonds' own energies in a dense film or for a large molecule. At a metal, Y usually ends among several cations, of which M is only one and needn't be the nearest, so a film's different bonds can give much the same products. In a silicate X may have no second Si, so that the reaction there cuts no bridge between two Si. These reactions missed our thin check against measurements: the lowest energies of reaction were about 1.1 eV (530%) too low, the measured ones lay between our lowest and typical ones, and one of three orders was wrong. In small molecules all four functionals put such tops about 0.2 eV (15%) under CCSD(T)'s, so their agreement doesn't bound the error. A typical value is also unsure by about 0.2 eV (11 to 27%), from the choice of bonds. In films with a metal, a harder search moved values by up to 0.4 eV (about half their size), and a large molecule's typical ones by far more."], "members": [{"member": "La–O", "note": "It's over 3 bonds. The potential found a path of this reaction's own at only 11 of 24 random bonds. M and X stay bonded at 2 of them.", "r²SCAN+rVV10": 1.62, "r²SCAN": 1.74, "rev-vdW-DF2": 1.71, "PBE0-D3(BJ)": 1.49}, {"member": "Si–O", "note": "It's over 3 bonds. M and X stay bonded at 2 of them.", "r²SCAN+rVV10": 1.57, "r²SCAN": 1.69, "rev-vdW-DF2": 1.53, "PBE0-D3(BJ)": 1.45}], "agreement": {"margin": 0.1, "all methods": {"on_each_member's_sign": {"agree": 2, "disagree": 0}, "on_each_pair's_order": {"agree": 0, "disagree": 0, "too_close_to_tell": 1}}, "r²SCAN against r²SCAN+rVV10": {"on_each_member's_sign": {"agree": 2, "disagree": 0}, "on_each_pair's_order": {"agree": 0, "disagree": 0, "too_close_to_tell": 1}, "mean_difference": 0.12, "mean_absolute_difference_as_percent_of_the_mean_size": 7.5, "mean_absolute_difference_in_changes_between_members_as_percent_of_their_mean_size": null}, "rev-vdW-DF2 against r²SCAN+rVV10": {"on_each_member's_sign": {"agree": 2, "disagree": 0}, "on_each_pair's_order": {"agree": 0, "disagree": 0, "too_close_to_tell": 1}, "mean_difference": 0.025, "mean_absolute_difference_as_percent_of_the_mean_size": 4.1, "mean_absolute_difference_in_changes_between_members_as_percent_of_their_mean_size": null}, "PBE0-D3(BJ) against r²SCAN+rVV10": {"on_each_member's_sign": {"agree": 2, "disagree": 0}, "on_each_pair's_order": {"agree": 0, "disagree": 0, "too_close_to_tell": 1}, "mean_difference": -0.125, "mean_absolute_difference_as_percent_of_the_mean_size": 7.8, "mean_absolute_difference_in_changes_between_members_as_percent_of_their_mean_size": null}}}]}